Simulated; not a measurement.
{"series": "A free film of a compound in the phase polar orthorhombic (Pca2₁) with (111) faces, 5 layers of cations thick, in a 1×2 cell, at its crystal's own lattice, with 3 × (F⁻ added on the polarisation's positive face and O replaced by F on its negative one) in the cell", "what_changes": "the compound", "about": "These values are gathered from the members' own records, and the series may have further members that aren't given here. A pair of members is compared in the methods that have both. The methods disagree on it if two put it in opposite orders, each by more than any stated margin, and it's otherwise too close to tell if one is within that margin. Signs are counted likewise. A percentage is null where the mean size is within the margin. Agreement between methods doesn't show that they're right.", "quantities": [{"quantity": "the film's energy over the compound's usual crystal, against free HF and H2O at 0 K, in meV per cation", "methods_and_checks": ["Single points, in VASP unless another code is named, on r²SCAN+rVV10 structures that the learned potential PET-MAD searched, at 0 K with static nuclei. One-shot HSE06 is HSE06's energy and levels on r²SCAN+rVV10's orbitals, without self-consistency. It hasn't been checked against measurements. A search with twice the effort, from another seed, found a lower form, by over 0.02 J/m², in 3 of 34 films with an ending or moved ions that keep their phase. The largest gain was 0.09 J/m², or 8% of their mean surface energy. The records give the forms so found, but a film with no such start may have missed as much."], "members": [{"member": "HfO2", "note": "Its faces have over 11 μC/cm² of uncancelled charge.", "r²SCAN+rVV10": 303.6, "r²SCAN": 260.3, "PBEsol": 252.4, "LDA": 282.4, "one-shot HSE06": 258.5}, {"member": "ZrO2", "note": "Its faces have over 11 μC/cm² of uncancelled charge.", "r²SCAN+rVV10": 256.6, "r²SCAN": 216.3, "PBEsol": 221.1, "LDA": 250.0, "one-shot HSE06": 227.0}, {"member": "Hf0.5Zr0.5O2", "note": "Its faces have over 11 μC/cm² of uncancelled charge.", "r²SCAN+rVV10": 281.0, "r²SCAN": 239.1, "PBEsol": 237.9, "LDA": 267.5, "one-shot HSE06": 243.9}], "agreement": {"margin": 3.0, "all methods": {"on_each_member's_sign": {"agree": 3, "disagree": 0}, "on_each_pair's_order": {"agree": 3, "disagree": 0}}, "r²SCAN against r²SCAN+rVV10": {"on_each_member's_sign": {"agree": 3, "disagree": 0}, "on_each_pair's_order": {"agree": 3, "disagree": 0}, "mean_difference": -41.8, "mean_absolute_difference_as_percent_of_the_mean_size": 14.9, "mean_absolute_difference_in_changes_between_members_as_percent_of_their_mean_size": 6.4}, "PBEsol against r²SCAN+rVV10": {"on_each_member's_sign": {"agree": 3, "disagree": 0}, "on_each_pair's_order": {"agree": 3, "disagree": 0}, "mean_difference": -43.3, "mean_absolute_difference_as_percent_of_the_mean_size": 15.4, "mean_absolute_difference_in_changes_between_members_as_percent_of_their_mean_size": 33.4}, "LDA against r²SCAN+rVV10": {"on_each_member's_sign": {"agree": 3, "disagree": 0}, "on_each_pair's_order": {"agree": 3, "disagree": 0}, "mean_difference": -13.8, "mean_absolute_difference_as_percent_of_the_mean_size": 4.9, "mean_absolute_difference_in_changes_between_members_as_percent_of_their_mean_size": 31.1}, "one-shot HSE06 against r²SCAN+rVV10": {"on_each_member's_sign": {"agree": 3, "disagree": 0}, "on_each_pair's_order": {"agree": 3, "disagree": 0}, "mean_difference": -37.3, "mean_absolute_difference_as_percent_of_the_mean_size": 13.3, "mean_absolute_difference_in_changes_between_members_as_percent_of_their_mean_size": 33.0}}}, {"quantity": "the film's gap, in eV", "methods_and_checks": ["Single points, in VASP unless another code is named, on r²SCAN+rVV10 structures that the learned potential PET-MAD searched, at 0 K with static nuclei. One-shot HSE06 is HSE06's energy and levels on r²SCAN+rVV10's orbitals, without self-consistency. The crystals' ionisation energies in HSE06, one-shot or self-consistent, against 9 from photoemission on oxides and GaN: 7% off on average (our mark is 10%), and 3 are too large in size; the changes between them are 71% off (mark 50%), and 24 of 27 go the right way. This missed our marks. A search with twice the effort, from another seed, found a lower form, by over 0.02 J/m², in 3 of 34 films with an ending or moved ions that keep their phase. The largest gain was 0.09 J/m², or 8% of their mean surface energy. The records give the forms so found, but a film with no such start may have missed as much. One-shot gaps are wider than self-consistent ones by 10% in TiO2, 32% in CeO2, and within 5% of them in our other compounds that had both."], "members": [{"member": "HfO2", "note": "Its faces have over 11 μC/cm² of uncancelled charge.", "r²SCAN+rVV10": 4.27, "one-shot HSE06": 5.5}, {"member": "ZrO2", "note": "Its faces have over 11 μC/cm² of uncancelled charge.", "r²SCAN+rVV10": 4.01, "one-shot HSE06": 5.21}, {"member": "Hf0.5Zr0.5O2", "note": "Its faces have over 11 μC/cm² of uncancelled charge.", "r²SCAN+rVV10": 4.01, "one-shot HSE06": 5.21}], "agreement": {"margin": 0.05, "one-shot HSE06 against r²SCAN+rVV10": {"on_each_member's_sign": {"agree": 3, "disagree": 0}, "on_each_pair's_order": {"agree": 2, "disagree": 0, "too_close_to_tell": 1}, "mean_difference": 1.21, "mean_absolute_difference_as_percent_of_the_mean_size": 29.5, "mean_absolute_difference_in_changes_between_members_as_percent_of_their_mean_size": 11.5}}}, {"quantity": "the energy of the change from the bare film, against free HF and H2O at 0 K, in eV for each pair of charges", "methods_and_checks": ["Single points, in VASP unless another code is named, on r²SCAN+rVV10 structures that the learned potential PET-MAD searched, at 0 K with static nuclei. One-shot HSE06 is HSE06's energy and levels on r²SCAN+rVV10's orbitals, without self-consistency. It hasn't been checked against measurements. A search with twice the effort, from another seed, found a lower form, by over 0.02 J/m², in 3 of 34 films with an ending or moved ions that keep their phase. The largest gain was 0.09 J/m², or 8% of their mean surface energy. The records give the forms so found, but a film with no such start may have missed as much."], "members": [{"member": "HfO2", "note": "Its faces have over 11 μC/cm² of uncancelled charge.", "r²SCAN+rVV10": -3.14, "r²SCAN": -2.965, "PBEsol": -2.751, "LDA": -3.12, "one-shot HSE06": -2.582}, {"member": "ZrO2", "note": "Its faces have over 11 μC/cm² of uncancelled charge.", "r²SCAN+rVV10": -3.092, "r²SCAN": -2.918, "PBEsol": -2.665, "LDA": -3.043, "one-shot HSE06": -2.547}, {"member": "Hf0.5Zr0.5O2", "note": "Its faces have over 11 μC/cm² of uncancelled charge.", "r²SCAN+rVV10": -3.048, "r²SCAN": -2.88, "PBEsol": -2.664, "LDA": -3.018, "one-shot HSE06": -2.522}], "agreement": {"margin": 0.03, "all methods": {"on_each_member's_sign": {"agree": 3, "disagree": 0}, "on_each_pair's_order": {"agree": 2, "disagree": 0, "too_close_to_tell": 1}}, "r²SCAN against r²SCAN+rVV10": {"on_each_member's_sign": {"agree": 3, "disagree": 0}, "on_each_pair's_order": {"agree": 3, "disagree": 0}, "mean_difference": 0.172, "mean_absolute_difference_as_percent_of_the_mean_size": 5.6, "mean_absolute_difference_in_changes_between_members_as_percent_of_their_mean_size": 7.6}, "PBEsol against r²SCAN+rVV10": {"on_each_member's_sign": {"agree": 3, "disagree": 0}, "on_each_pair's_order": {"agree": 2, "disagree": 0, "too_close_to_tell": 1}, "mean_difference": 0.4, "mean_absolute_difference_as_percent_of_the_mean_size": 12.9, "mean_absolute_difference_in_changes_between_members_as_percent_of_their_mean_size": 46.7}, "LDA against r²SCAN+rVV10": {"on_each_member's_sign": {"agree": 3, "disagree": 0}, "on_each_pair's_order": {"agree": 2, "disagree": 0, "too_close_to_tell": 1}, "mean_difference": 0.033, "mean_absolute_difference_as_percent_of_the_mean_size": 1.1, "mean_absolute_difference_in_changes_between_members_as_percent_of_their_mean_size": 31.5}, "one-shot HSE06 against r²SCAN+rVV10": {"on_each_member's_sign": {"agree": 3, "disagree": 0}, "on_each_pair's_order": {"agree": 2, "disagree": 0, "too_close_to_tell": 1}, "mean_difference": 0.543, "mean_absolute_difference_as_percent_of_the_mean_size": 17.6, "mean_absolute_difference_in_changes_between_members_as_percent_of_their_mean_size": 34.8}}}, {"quantity": "the vacuum's level beside the polarisation's negative face, over that beside its positive one, in eV", "methods_and_checks": ["Single points, in VASP unless another code is named, on r²SCAN+rVV10 structures that the learned potential PET-MAD searched, at 0 K with static nuclei. One-shot HSE06 is HSE06's energy and levels on r²SCAN+rVV10's orbitals, without self-consistency. It hasn't been checked against measurements. A search with twice the effort, from another seed, found a lower form, by over 0.02 J/m², in 3 of 34 films with an ending or moved ions that keep their phase. The largest gain was 0.09 J/m², or 8% of their mean surface energy. The records give the forms so found, but a film with no such start may have missed as much."], "members": [{"member": "HfO2", "note": "Its faces have over 11 μC/cm² of uncancelled charge.", "r²SCAN+rVV10": -0.72, "r²SCAN": -0.72, "PBEsol": -0.64, "LDA": -0.63}, {"member": "ZrO2", "note": "Its faces have over 11 μC/cm² of uncancelled charge.", "r²SCAN+rVV10": -0.38, "r²SCAN": -0.38, "PBEsol": -0.34, "LDA": -0.33}, {"member": "Hf0.5Zr0.5O2", "note": "Its faces have over 11 μC/cm² of uncancelled charge.", "r²SCAN+rVV10": -0.6, "r²SCAN": -0.6, "PBEsol": -0.53, "LDA": -0.52}], "agreement": {"margin": 0.05, "all methods": {"on_each_member's_sign": {"agree": 3, "disagree": 0}, "on_each_pair's_order": {"agree": 3, "disagree": 0}}, "r²SCAN against r²SCAN+rVV10": {"on_each_member's_sign": {"agree": 3, "disagree": 0}, "on_each_pair's_order": {"agree": 3, "disagree": 0}, "mean_difference": 0.0, "mean_absolute_difference_as_percent_of_the_mean_size": 0.0, "mean_absolute_difference_in_changes_between_members_as_percent_of_their_mean_size": 0.0}, "PBEsol against r²SCAN+rVV10": {"on_each_member's_sign": {"agree": 3, "disagree": 0}, "on_each_pair's_order": {"agree": 3, "disagree": 0}, "mean_difference": 0.0633, "mean_absolute_difference_as_percent_of_the_mean_size": 11.2, "mean_absolute_difference_in_changes_between_members_as_percent_of_their_mean_size": 11.8}, "LDA against r²SCAN+rVV10": {"on_each_member's_sign": {"agree": 3, "disagree": 0}, "on_each_pair's_order": {"agree": 3, "disagree": 0}, "mean_difference": 0.0733, "mean_absolute_difference_as_percent_of_the_mean_size": 12.9, "mean_absolute_difference_in_changes_between_members_as_percent_of_their_mean_size": 11.8}}}, {"quantity": "the polar shift in the film's middle, as a percentage of the crystal's", "methods_and_checks": ["Single points, in VASP unless another code is named, on r²SCAN+rVV10 structures that the learned potential PET-MAD searched, at 0 K with static nuclei. One-shot HSE06 is HSE06's energy and levels on r²SCAN+rVV10's orbitals, without self-consistency. It hasn't been checked against measurements. A search with twice the effort, from another seed, found a lower form, by over 0.02 J/m², in 3 of 34 films with an ending or moved ions that keep their phase. The largest gain was 0.09 J/m², or 8% of their mean surface energy. The records give the forms so found, but a film with no such start may have missed as much."], "members": [{"member": "HfO2", "note": "Its faces have over 11 μC/cm² of uncancelled charge.", "r²SCAN+rVV10": 124.0}, {"member": "ZrO2", "note": "Its faces have over 11 μC/cm² of uncancelled charge.", "r²SCAN+rVV10": 129.0}, {"member": "Hf0.5Zr0.5O2", "note": "Its faces have over 11 μC/cm² of uncancelled charge.", "r²SCAN+rVV10": 128.0}]}]}